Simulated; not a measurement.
{"formula": "GdYV2O8", "space_group": "I-4m2", "property": "effective masses", "method": {"name": "r²SCAN without spin–orbit coupling or phonons, as the bare bands' conductivity masses, averaged over each edge's carriers at 300 K", "program": "The DFT code and BoltzTraP2 26.3.1", "known_error": "We have no test on magnets or on bands as narrow as its holes', whose masses depend strongly on the functional, and whose real carriers often hop as small polarons."}, "notes": ["A carrier's mass is the harmonic mean over directions.", "The distance to the next band is the least at one k-point, among the states within 0.1 eV of the edge.", "A density-of-states mass is that of one band with both spins which would hold as many carriers.", "Spin–orbit coupling on its heavy atoms can change the masses markedly.", "The moments are held in their order, which a real crystal may have lost at 300 K. Another order, even of nearly the same energy, can halve or double a heavy mass.", "The remaining notes are on the crystal's structure and ground state.", "In a wide-gap oxide of Ti, V, Nb, Ta, Mo or W, the gap in r²SCAN is typically 0 to 15% below the measured edge of absorption, by our tests.", "r²SCAN can choose the wrong magnetic order, or give one to a crystal that really has none."], "caution": "The crystal's structure or ground state is in some doubt; see the notes after the results.", "structure": {"cell": {"a": 7.173, "c": 6.311}, "sites": [["Gd", "2a", 0, 0, 0], ["Y", "2c", 0, 0.5, 0.25], ["V", "2b", 0, 0, 0.5], ["V", "2d", 0, 0.5, 0.75], ["O", "8i", 0.1843, 0, 0.6713], ["O", "8i", 0.318, 0, 0.0759]], "relaxed_in": "r²SCAN", "starting_structure": "a calculated one from the Materials Project"}, "values": {"electron_mass_mₑ": 1.2, "electron_masses_by_direction_mₑ": {"in the ab plane": 1.3, "along c": 0.99}, "electron_density_of_states_mass_mₑ": 0.79, "effective_density_of_conduction_states_at_300_K_per_cm3": 1.8e+19, "conduction_bottom_at": "Γ", "distance_to_the_next_conduction_band_of_its_spin_eV": 0.64, "distance_to_the_conduction_bottom_of_the_other_spin_eV": 0.06, "hole_mass_mₑ": 4.6, "hole_masses_by_direction_mₑ": {"in the ab plane": 3.9, "along c": 7.5}, "hole_density_of_states_mass_mₑ": 6.1, "effective_density_of_valence_states_at_300_K_per_cm3": 3.8e+20, "valence_top_at": "Γ", "distance_to_the_next_valence_band_of_its_spin_eV": 0.02, "distance_to_the_valence_top_of_the_other_spin_eV": 0.01}, "ground_state": {"method": "r²SCAN", "program": "dft", "energy_above_hull_meV_per_atom": 1, "magnetic_order": "ferromagnetic", "kind_of_order_is_decided_in_this_method": false}, "notes_on_the_results": {"notes": ["The remaining notes are on the crystal's structure and ground state.", "The magnetic order is undecided, since the lowest states are too close to rank with confidence."]}, "run_times": {"this_property": ["r²SCAN single point with band energies, 5 runs (12 atoms, 256 k-points, spin-polarised): from 27 s (bands at 40 k-points) to 60 s (bands at 320 k-points) on 16 vCPUs (Intel Xeon), summing to 3.7 min.", "BoltzTraP2, band interpolation and Boltzmann transport (12 atoms, 14 bands, 489 irreducible k-points): 8 s on 4 vCPUs (AMD EPYC).", "Together these used 60 vCPU-minutes."]}}